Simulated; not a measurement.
{"formula": "Sm2UO6", "space_group": "Immm", "property": "relaxed structure and formation energy", "method": {"name": "r²SCAN", "program": "Our DFT code, and our DFT code for spin–orbit coupling", "known_error": "On compounds of Pa to Cm in our tests, with or without rVV10, it missed over 50 measured formation enthalpies by 0.07 to 0.08 eV per atom and 147 volumes by 2.2% on average. Its competing phases and elements may have used any of our builds. Put on one zero, their energies agreed within 0.13 meV per atom in nine of ten, but about one magnetic run in fifty ended in another state."}, "notes": ["A learned potential took the relaxation's first steps, and DFT finished it. No distortion of lower symmetry was looked for, except any that an order of spins or orbitals brings, so the crystal may be unstable against one.", "The values with spin–orbit coupling rest on a further run, with no atom moved. All the others leave it out. With Pa to Cm we haven't tested the coupling's effect on the formation energy against measurement, and it can differ much between functionals and between programs.", "The hull is built from a list of measured and predicted phases of these elements, in the same method. Most of those were relaxed by a learned potential and then loosely by DFT, which in a few left the potential's cell as it was.", "A label such as O1 counts that element's sites, in the structure's order.", "Our list of phases has no other structure of this formula, so none was compared.", "Sm is calculated as trivalent, with its 4f electrons held in the core, so their moment and levels are left out. Its PAW file is pslibrary's, regenerated with an added f projector that was set by agreement with VASP.", "Uranium has no stable isotope, so this crystal is radioactive.", "Where empty 5f levels set the gap, that in r²SCAN can be far narrower than a hybrid functional's, and we haven't tested it against measurement."], "values": {"formation_energy_eV_per_atom": -3.689, "energy_above_hull_meV_per_atom": 0, "band_gap_eV": 1.91, "gap_is_direct": false, "least_direct_gap_eV": 1.99, "density_g_per_cm3": 8.91, "volume_Å3_per_atom": 13.14, "magnetic_order_without_4f_moments": "none", "formation_energy_with_spin_orbit_eV_per_atom": -3.716, "band_gap_with_spin_orbit_eV": 1.83, "least_direct_gap_with_spin_orbit_eV": 1.91, "dimensions_of_bonding": 3, "is_polar": false, "nearest_neighbours_Å": {"U–O": 2.15, "Sm–O": 2.38}, "neighbours": {"Sm": "8 O (2 at 2.38 and 6 at 2.41 Å) [SmO₈ cube]", "U": "8 O (4 at 2.15 and 4 at 2.30 Å) [UO₈ cube]", "O1": "2 U at 2.30 Å and 2 Sm at 2.38 Å", "O2": "1 U at 2.15 Å and 3 Sm at 2.41 Å"}, "shortest_distances_of_other_pairs_Å": {"Sm–Sm": 3.72, "Sm–U": 3.76, "U–U": 3.87}, "lowest_mixture_of_other_formulas": [{"formula": "Sm3U2O10", "space_group": "P-1", "share_of_atoms": 0.741, "formation_energy_eV_per_atom": -3.723, "structure_is_by_analogy": true}, {"formula": "Sm6UO12", "space_group": "R-3", "share_of_atoms": 0.235, "formation_energy_eV_per_atom": -3.743, "structure_is_by_analogy": true}, {"formula": "O2", "space_group": "C2/m", "share_of_atoms": 0.025, "formation_energy_eV_per_atom": -0.028, "structure_is_from": "the Materials Project"}], "energy_above_that_mixture_meV_per_atom": -53}, "structure": {"cell": {"a": 3.874, "b": 5.43, "c": 11.244}, "sites": [["Sm", "4i", 0, 0, 0.3345], ["U", "2a", 0, 0, 0], ["O", "4h", 0, 0.2728, 0.5], ["O", "8l", 0, 0.2376, 0.1532]], "relaxed_in": "r²SCAN", "before_relaxation": {"source": "a calculated one from the Alexandria database", "space_group": "Immm", "cell": {"a": 3.899, "b": 5.463, "c": 11.304}, "sites": [["Sm", "4i", 0, 0, 0.3346], ["U", "2a", 0, 0, 0], ["O", "4h", 0, 0.2728, 0.5], ["O", "8l", 0, 0.2377, 0.1533]]}}, "notes_on_the_results": {"notes": ["The earlier builds can't add it with PAW files that hold 4f electrons in the core. The two runs' gaps are 1.87 eV with the coupling and 1.94 eV without it, and the gap that is given adds that change to the ground state's own.", "Through its 8 O, Sm shares edges with 7 Sm and 5 U. Through its 8 O, U shares edges with 10 Sm and 2 U.", "The formation energy is relative to rhombohedral Sm (with weak antiferromagnetic 5d moments in r²SCAN; another order or stacking of that metal may lie slightly lower), α-U and O₂ molecules.", "The relaxed crystal is itself among the listed phases, one built by analogy.", "Formation energies here have false steps from one lanthanide to the next. In our tests against measurement, and relative to La₂O₃, the sesquioxides in plain r²SCAN are bound too weakly by 0.4 eV for each Pr, 0.25 for Nd and 0.1 for Sm, and too strongly for Tb to Tm. The steps are smaller in alloys. The energy above the hull mostly cancels these steps. These calculations overstate the lanthanides' contraction. In our r²SCAN tests against measured cells, insulators' volumes were typically 2% too large with Pr or Nd and 1 to 2% too small with Dy to Tm, against 0.5% too large with Y, La or Lu. Sm's empty 4f level may really lie below the conduction band, and narrow the gap.", "No moments survive from a start with parallel spins.", "The band gap is indirect, from a point near k = (0.39, 0, 0) to the zone-boundary point k = (0.5, 0, 0.5). The least direct gap lies at a point near k = (0.43, 0, 0.03). Here k is in the reciprocal axes of the conventional cell."]}, "run_times": {"relaxation_and_ground_state": ["The learned potential PET-OMat, first guess at the structure, which DFT may not use (9 atoms): 4 s on 4 vCPUs (AMD EPYC).", "Our DFT code, r²SCAN single point, 2 runs (9 atoms): 14 s (72 k-points, spin-polarised) and 16 s (320 k-points) on 4 vCPUs (Intel Xeon).", "Our DFT code, r²SCAN relaxation (9 atoms, 72 k-points, 7 steps): 31 s on 4 vCPUs (Intel Xeon).", "Our DFT code, r²SCAN single point with band energies, 3 runs (9 atoms, 72 k-points): from 10 s (bands at 98 k-points) to 20 s (bands at 48 k-points) on 4 vCPUs (Intel Xeon), summing to 40 s.", "Our DFT code, r²SCAN single point with band energies (9 atoms, 48 k-points, bands at 13 k-points): 10 s on 4 vCPUs (Intel Xeon).", "Our DFT code, r²SCAN+SOC single point with band energies (9 atoms, 48 k-points, bands at 13 k-points, with a search for the band edges over many further k-points): 73 s on 4 vCPUs (Intel Xeon).", "Together these used 13 vCPU-minutes."]}}